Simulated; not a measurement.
{"property": "how strain changes a hop's barrier", "host": "rutile GeO2", "formula": "GeO2", "defect": "an interstitial N", "symbol": "N_i", "method": "Plane-wave PAW DFT, in a supercell of 144 sites with one k-point away from Γ, Gaussian smearing of 0.01 eV and no symmetry, at 0 K and without vibrations, dispersion or spin–orbit coupling. The starts are the lowest form and the highest saddle of the lowest path for long-range travel that a search with elastic bands had found in r²SCAN, without strain and with an older build. r²SCAN relaxed the atoms to 0.005 eV/Å without strain, and to 0.01 at each strain of the series. The saddle, to twice those forces, came from a minimum-mode search that tested its curvature and order once but not its ends, and was mostly followed by relaxations across that mode and our own Newton steps along it. HSE06 and PBEsol each moved the atoms again, without strain. Each method has its own lattice and elastic constants, and its cutoff's middle is 570 eV in r²SCAN, 510 eV in HSE06 and 510 eV in PBEsol. Each relaxed cell was searched for lower electronic states. A strained one starts from the unstrained structure and magnetic order, so another form may come lower under strain. Dipoles come from the stress less the perfect supercell's, averaged over the defect's own symmetry. Charged formation energies have Kumagai and Oba's correction, with r²SCAN's static permittivity and its slope in the strain. Their dipoles take the band edge's own slope, in place of the program's estimated offset. A barrier is a plain difference of energies.", "known_error": "This kind missed its check against measurements. The main methods missed five measured migration volumes, all small, by 93% of their mean size on average. Only one was in a host with a gap, germanium, where r²SCAN has the right sign but over twice the size. No saddle's anisotropy was checked. A migration volume can depend on the supercell's size, mostly in oxides and Ge. In r²SCAN a larger supercell changed 13 of 77 migration volumes by over 10% and 0.5 Å³, with a median of 19% among those. Ten of them were among the 32 in oxides, and two among the five in Ge.", "definitions": "Strain and stress are positive in tension. The conventional cell's a lies along x and its b in the plane of x and y, and tensors are listed as xx, yy, zz, yz, xz and xy. The elastic dipole is minus the formation energy's slope in the strain, with the atoms' chemical potentials fixed. The relaxation volume is that energy's slope in the pressure, where 1 Å³ is 6.24 meV/GPa. It's the crystal's change of volume at a fixed number of sites. An atom's listed neighbours are only its nearest, and may leave out bonds that are over about a tenth longer. A charged defect's values depend on where its electrons go, and have the Fermi level tied to the valence band's top unless they name the conduction band. Where a strain splits either edge, dipoles and slopes take its mean. The barrier is the saddle's energy over the lowest form's, which needn't lie beside it, and leaves out the defect's formation. The migration dipole is the saddle's less the mean over the lowest form's orientations, and a positive migration volume means that pressure raises the barrier. Under biaxial strain the crystal is a film on the named plane with a free face, and under uniaxial stress a bar along the named direction with free sides, both by linear elasticity. Slopes are for the printed orientation under each equivalent plane or direction. The series takes at each sign the one that lowers the energy most, as if the defect could turn, and does so for the form and the saddle separately, so it gives the easiest copy of this hop, which needn't be enough for long-range travel. The barrier's slopes hold only while a strain splits the lowest form's orientations by less than kT.", "notes": ["This charge needn't be the stable one at a given Fermi level.", "The series changes the barrier by more than the margin at which the search met another form. No such rival was strained, so at the larger strains this needn't be the barrier to travel."], "host_crystal": {"space_group": "P4_2/mnm", "a_b_c_Å": {"r²SCAN": [4.412, 4.412, 2.87], "HSE06": [4.408, 4.408, 2.861], "PBEsol": [4.428, 4.428, 2.884]}, "volume_per_atom_Å3": {"r²SCAN": 9.31, "HSE06": 9.27, "PBEsol": 9.42}, "bulk_modulus_GPa": {"r²SCAN": 241, "HSE06": 244, "PBEsol": 220}, "elastic_constants_in_r²SCAN_GPa": {"C11": 324, "C12": 181, "C13": 177, "C33": 581, "C44": 157, "C66": 259}, "band_gap_eV": {"r²SCAN": 2.5, "HSE06": 3.85, "PBEsol": 1.58}, "gap_under_pressure_meV_per_GPa": {"r²SCAN": 51.4, "HSE06": 52.8, "PBEsol": 51.4}}, "lowest_form": {"charge": -1, "net_spin_μB": 0, "structure_in_r²SCAN": {"point_group_within_0.1_Å": "m", "in_words": "One N has 1 O at 1.37 Å and 2 Ge at 1.82 Å, and lies 0.40 Å from a site of O, which in the perfect crystal has 3 neighbours at a mean 1.89 Å. One O lies between the sites, with 1 N at 1.37 Å and 1 Ge at 1.74 Å. The host's other largest moves are O by 0.36 Å and O by 0.36 Å.", "nearest_atoms_Å": ["O 0.68 0.09 0.00", "N -0.68 -0.09 0.00", "Ge 1.29 -1.54 0.00", "Ge -1.27 0.84 1.44", "Ge -1.27 0.84 -1.44", "O 2.21 -0.75 -1.55", "O 2.21 -0.75 1.55"]}, "Bader_charges_and_volumes_in_r²SCAN": "N -0.83 e and 9.2 Å³; O -0.84 e and 8.8 Å³; the perfect host's Ge +2.61 e and 5.9 Å³; the perfect host's O -1.31 e and 11.0 Å³", "elastic_dipole_eV": {"r²SCAN": [26.7, 18.9, 15.8, 0.0, 0.0, -12.2], "HSE06": [26.9, 18.6, 16.0, 0.0, 0.0, -12.4], "PBEsol": [24.5, 18.1, 14.9, 0.0, 0.0, -11.6]}, "relaxation_volume_Å3": {"r²SCAN": 14.5, "HSE06": 14.3, "PBEsol": 14.8}, "relaxation_volume_with_the_Fermi_level_at_the_conduction_band_Å3": {"r²SCAN": 6.2, "HSE06": 5.9, "PBEsol": 6.6}}, "saddle": {"charge": -1, "net_spin_μB": 0, "structure_in_r²SCAN": {"point_group_within_0.1_Å": "1", "in_words": "One N lies between the sites, with 1 Ge at 1.77 Å, 2 O at 1.81 to 1.83 Å and 1 Ge at 2.00 Å. One O has 1 Ge at 1.74 Å, 1 N at 1.83 Å and 1 Ge at 1.92 Å, and lies 0.57 Å from a site of O, which in the perfect crystal has 3 neighbours at a mean 1.89 Å. The host's other largest moves are O by 0.37 Å.", "nearest_atoms_Å": ["O -0.13 0.77 0.49", "N 0.13 -0.77 -0.49", "Ge 1.00 1.28 1.71", "Ge -1.45 -1.03 0.27", "O -0.47 -2.15 -1.50", "Ge 0.79 0.99 -1.18"]}, "Bader_charges_and_volumes_in_r²SCAN": "N -0.85 e and 9.3 Å³; O -1.14 e and 9.5 Å³", "elastic_dipole_eV": {"r²SCAN": [14.0, 17.5, 24.9, 6.0, 0.4, -1.5], "HSE06": [14.2, 17.6, 24.5, 5.8, 0.6, -0.5], "PBEsol": [12.7, 16.1, 23.3, 5.3, 0.2, -1.9]}, "relaxation_volume_Å3": {"r²SCAN": 11.4, "HSE06": 11.3, "PBEsol": 11.4}, "relaxation_volume_with_the_Fermi_level_at_the_conduction_band_Å3": {"r²SCAN": 3.2, "HSE06": 2.8, "PBEsol": 3.2}}, "hop": {"largest_moves_between_its_ends": "N by (0.2, 1.8, 0.9) Å and O by (-0.4, 0.5, 0.6) Å", "barrier_eV": {"r²SCAN": 2.06, "HSE06": 2.3, "PBEsol": 1.97}, "migration_dipole_eV": {"r²SCAN": [-8.8, -5.3, 9.0, 6.0, 0.4, -1.5], "HSE06": [-8.5, -5.2, 8.5, 5.8, 0.6, -0.5], "PBEsol": [-8.6, -5.2, 8.3, 5.3, 0.2, -1.9]}, "migration_volume_Å3": {"r²SCAN": -3.0, "HSE06": -3.0, "PBEsol": -3.4}, "slopes_of_the_barrier": {"meV_per_%_of_biaxial_strain": {"(0 0 1)": {"r²SCAN": 197, "HSE06": 189, "PBEsol": 190}}, "meV_per_%_of_strain_under_uniaxial_stress": {"[1 0 0]": {"r²SCAN": 78, "HSE06": 76, "PBEsol": 73}, "[0 1 0]": {"r²SCAN": 26, "HSE06": 27, "PBEsol": 22}}}, "classical_rates_with_an_assumed_prefactor_of_1e13_per_s": {"at_400_°C": {"log10_of_hops_per_s": {"r²SCAN": -2.4, "HSE06": -4.2, "PBEsol": -1.7}, "factor_at_1_GPa_of_pressure": {"r²SCAN": 1.4, "HSE06": 1.4, "PBEsol": 1.4}, "range_of_the_methods_in_decades": 2.5}}}, "agreement_of_the_methods": "Each of the defect's volumes and slopes has 3 methods. Of the 8 that aren't close to zero, they agree on every sign, and their range is a median 9% of the largest size.", "series_in_r²SCAN": {"hydrostatic_pressure": {"volume_change_%": [-1.5, 0.0, 1.5], "pressure_GPa": [3.79, 0.0, -3.44], "lowest_form": {"mean_distance_from_N_to_its_1_nearest_O_Å": [1.377, 1.373, 1.37]}, "saddle": {"mean_distance_from_N_to_its_1_nearest_Ge_Å": [1.763, 1.768, 1.774]}, "barrier_eV": [1.991, 2.062, 2.128]}, "biaxial_strain_on_(0 0 1)": {"strain_%": [-2.0, -1.0, 0.0, 1.0, 2.0], "stress_GPa": [-8.91, -4.21, 0.0, 3.72, 6.98], "volume_change_per_unit_strain": 1.39, "lowest_form": {"mean_distance_from_N_to_its_1_nearest_O_Å": [1.387, 1.379, 1.373, 1.369, 1.365]}, "saddle": {"mean_distance_from_N_to_its_1_nearest_Ge_Å": [1.762, 1.764, 1.768, 1.772, 1.774]}, "barrier_eV": [1.629, 1.855, 2.062, 2.249, 2.416]}, "uniaxial_stress_along_[1 0 0]_unless_another_is_named": {"strain_%": [-1.0, 0.0, 1.0], "stress_GPa": [-2.09, 0.0, 2.06], "volume_change_per_unit_strain": 0.37, "lowest_form": {"direction": ["[0 1 0]", null, "[1 0 0]"], "mean_distance_from_N_to_its_1_nearest_O_Å": [1.376, 1.373, 1.373]}, "saddle": {"direction": ["[1 0 0]", null, "[0 1 0]"], "mean_distance_from_N_to_its_1_nearest_Ge_Å": [1.766, 1.768, 1.768]}, "barrier_eV": [2.04, 2.062, 2.143]}}, "run_times": ["r²SCAN relaxation and search for lower states of the perfect supercell, in the DFT code (144 atoms): 155 s on 8 vCPUs (Intel Xeon).", "r²SCAN relaxation and search for lower states, in the DFT code (145 atoms): 111 s on 8 vCPUs (AMD EPYC).", "r²SCAN relaxations and searches for lower states under strain of the perfect supercell, in the DFT code, 4 runs (144 atoms): 183 to 333 s each on 8 vCPUs (AMD EPYC).", "r²SCAN relaxations and searches for lower states under strain, in the DFT code (145 atoms): 849 s on 8 vCPUs (AMD EPYC).", "r²SCAN saddle search and search for lower states, in the DFT code (145 atoms): 928 s on 8 vCPUs (Intel Xeon).", "r²SCAN saddle searches and searches for lower states under strain, in the DFT code (145 atoms): 1,872 s on 8 vCPUs (AMD EPYC).", "HSE06 relaxation and search for lower states of the perfect supercell, in the DFT code (144 atoms): 21 s on one H200.", "HSE06 relaxation and search for lower states, in the DFT code (145 atoms): 23 s on one H200.", "HSE06 saddle search and search for lower states, in the DFT code (145 atoms): 67 s on one H200.", "PBEsol relaxation and search for lower states of the perfect supercell, in the DFT code (144 atoms): 51 s on 8 vCPUs (AMD EPYC).", "PBEsol relaxation and search for lower states, in the DFT code (145 atoms): 69 s on 8 vCPUs (AMD EPYC).", "PBEsol saddle search and search for lower states, in the DFT code (145 atoms): 85 s on 8 vCPUs (AMD EPYC)."]}